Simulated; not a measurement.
{"formula": "Ba2FeTeO6", "space_group": "I4/mmm", "property": "magnetic ground state among collinear orders", "method": {"name": "r²SCAN+U (U = 2.5 eV on Fe)", "program": "dft", "known_error": "On oxides and halides with a U in our tests, it told rightly whether a magnet has a net moment or is an antiferromagnet in 158 of 184, missed measured ordered moments by 0.3 μB on average, and gave an order to 10 of 11 that really have none. Its competing phases and elements may have used any of our builds. Put on one zero, their energies agreed within 0.13 meV per atom in nine of ten, but about one magnetic run in fifty ended in another state."}, "notes": ["The moments are spins alone, and a site's is that within a sphere whose radius is about 0.4 of its atom's shortest bond.", "The values with spin–orbit coupling rest on a further run, with no atom moved and the spins started along c. All the others leave it out.", "In our tests on oxides, the gap in r²SCAN with a U missed measured ones by 0.5 eV on average, and was about as often too wide as too narrow.", "With a U, an order of the d orbitals can distort a crystal far more than it really does."], "caution": "Some of these results are doubtful; see the notes after them.", "structure": {"cell": {"a": 5.874, "c": 7.984}, "sites": [["Ba", "4d", 0, 0.5, 0.25], ["Fe", "2a", 0, 0, 0], ["Te", "2b", 0, 0, 0.5], ["O", "4e", 0, 0, 0.2553], ["O", "8h", 0.2675, 0.2675, 0]], "relaxed_in": "r²SCAN+U (U = 2.5 eV on Fe)", "starting_structure": "a calculated one from the Open Quantum Materials Database"}, "values": {"magnetic_order": "antiferromagnetic", "kind_of_order_is_decided_in_this_method": true, "net_moment_μB_per_formula_unit": 0.0, "site_moments_μB": {"Fe": [3.4, -3.4]}, "with_spin_orbit": {"sizes_of_spin_moments_μB": {"Fe": 3.4}}, "without_it_on_the_same_k_points": {"sizes_of_spin_moments_μB": {"Fe": 3.4}}, "list_of_orders": [{"order": "the ground state's order (spins opposed in all of the Fe–Fe pairs at 5.76 Å and none at 5.88 Å)", "energy_meV_per_magnetic_atom": -25}, {"order": "spins opposed in half of the Fe–Fe pairs at 5.76 Å and all at 5.88 Å", "energy_meV_per_magnetic_atom": -21}, {"order": "spins opposed in half of the Fe–Fe pairs at 5.76 Å and half at 5.88 Å", "energy_meV_per_magnetic_atom": -16.0}, {"order": "parallel spins", "energy_meV_per_magnetic_atom": 0}]}, "ground_state": {"method": "r²SCAN+U", "program": "dft", "energy_above_hull_meV_per_atom": 16}, "notes_on_the_results": {"notes": ["By their coarse meshes of k-points, the list's energies can be several meV off.", "The crystal's relaxation began in space group Fm-3m with 10 atoms in the primitive cell, and didn't keep that symmetry.", "Spins are opposed in all of the Fe–Fe pairs at 5.76 Å and in none at 5.87 Å. The spins form alternating (001) layers, 4.0 Å apart. In the usual cubic axes of the undistorted crystal, they are (100) layers.", "This is the lowest state found from five collinear starts. The list's distances and energies, per Fe, are from rougher runs with fewer k-points, on the structure relaxed from parallel spins. With the two compared states relaxed and with the full k-points, this state lies 26 meV per Fe below parallel spins. The list leaves out the state without moments, which lies at +2471.", "The electrons with a U may settle in several states, and this is the lowest that a search found in this cell. The orbitals with a U have less symmetry than the starting structure, and the atoms were free to follow. A run that starts from free atoms' orbitals, with high parallel spins, ends instead in a metal. That lies 78 meV per atom above the lowest state that a search of the orbitals finds, with both on a starting guess that a learned potential had relaxed and DFT hadn't."]}}